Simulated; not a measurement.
{"formula": "Na2VAs2", "space_group": "Ibam", "property": "a calculation that gave no result", "of": {"calculation": "a fit to the energies of spin orders", "settings": {"transition": "Néel"}}, "method": {"name": "a fit to the energies of spin orders, for the crystal as relaxed in r²SCAN", "program": "The DFT code for the ground state"}, "notes": ["The remaining notes are on the crystal's structure and ground state.", "r²SCAN can choose the wrong magnetic order, or give one to a crystal that really has none."], "caution": "Some of these results are doubtful; see the notes after them.", "structure": {"cell": {"a": 6.486, "b": 12.392, "c": 5.985}, "sites": [["Na", "8j", 0.1678, 0.3485, 0], ["V", "4a", 0, 0, 0.25], ["As", "8j", 0.2065, 0.1056, 0]], "relaxed_in": "r²SCAN", "starting_structure": "a calculated one from the Alexandria database"}, "ground_state": {"method": "r²SCAN", "program": "dft", "energy_above_hull_meV_per_atom": 0, "magnetic_order": "antiferromagnetic"}, "notes_on_the_results": {"notes": ["Those differ slightly, which adds to the error of any difference between the runs, and can by itself fail a check.", "The calculation in r²SCAN gave no ordering temperature. The couplings were to be fitted to the energies of collinear orders. 13 runs were made, in cells of up to 20 atoms, of which 6 are left out, for moments that changed their sizes or directions. The k-meshes have 45 to 75 points. That leaves too few to fix the couplings, so there are no values. Spins that turn over or change size with their order don't follow a Heisenberg model.", "The remaining notes are on the crystal's structure and ground state.", "Calculated moments can open a gap as narrow as this crystal's in one that is really a metal, as r²SCAN's do in TaSe₂, though a real gap may also be wider."]}, "run_times": {"this_calculation": ["r²SCAN single point, 15 runs (20 atoms, spin-polarised): from 6 s (48 k-points) to 35 s (60 k-points) on 16 vCPUs, summing to 3.7 min.", "r²SCAN single point (10 atoms, 75 k-points, spin-polarised): 16 s on 4 vCPUs (Intel Xeon).", "r²SCAN single point, 2 runs (10 atoms, 75 k-points, spin-polarised): 61 to 71 s each on 4 vCPUs (Intel Xeon).", "Together these used 69 vCPU-minutes."]}}